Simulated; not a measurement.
{"formula": "SmTe", "space_group": "Fm-3m", "property": "the elastic constants, and the bulk, shear and Young's moduli, in a hybrid", "method": {"name": "small strains in a hybrid, starting from the crystal as relaxed in r²SCAN0", "program": "dft", "run_in": "r²SCAN0", "as_run": ["The DFT code strained the relaxed crystal in r²SCAN0. Its stresses aren't corrected for its coarse k-mesh, since r²SCAN may not hold this insulator's state."], "in_general": "The crystal is strained slightly along each independent direction, in the hybrid that relaxed it and its own magnetic order. Each cell's atoms are relaxed on a coarse k-mesh, and r²SCAN's change of stress on a fine one corrects for that, except in a magnetic or correlated insulator, or where a strain nearly closes r²SCAN's gap. The moduli are Hill's means at 0 K. The DFT code relaxes the crystal and each strained cell's atoms, and gives the stresses. Our own scripts combine them and fit the constants.", "caveats": ["Its ground states have the 4f electrons of Sm in the valence, without multiplets, so a moment is a spin moment alone. The real Sm²⁺ ion has no moment in its ground state, since its orbital moment cancels its spin. So the magnetic order here isn't real, though in our tests with r²SCAN+U it moved the gap by 0.5 eV."]}, "caution": "Some of these results are doubtful; see the notes after them.", "values": {"bulk_modulus_in_GPa": 36, "shear_modulus_in_GPa": 24, "Young's_modulus_in_GPa": 59}, "structure": {"cell": {"a": 6.654}, "sites": [["Sm", "4a", 0, 0, 0], ["Te", "4b", 0.5, 0.5, 0.5]], "relaxed_in": "r²SCAN0", "starting_structure": "a measured one from the Crystallography Open Database"}, "notes_on_the_results": {"notes": ["The DFT code strained the relaxed crystal in r²SCAN0. Its stresses aren't corrected for its coarse k-mesh, since r²SCAN may not hold this insulator's state.", "Elastic constants in GPa (atoms relaxed under strains of about 1%): C₁₁ = 89.4, C₁₂ = 8.8, C₄₄ = 17.0.", "A polycrystal, by Hill's mean: bulk modulus 35.7 GPa, shear modulus 24.2 GPa, Young's modulus 59.2 GPa, Poisson's ratio 0.22."], "on_the_method": {"caveats": ["Its ground state's energy between orders doesn't measure the spins' coupling, since the opposed order's relaxation ended above its start."]}}, "run_times": {"this_calculation": ["r²SCAN0 relaxation in a fixed cell for the elastic constants, 3 runs (2 atoms, 9×9×9 k-mesh, spin-polarised, 1 step): 2.1 to 8.0 min each on 16 vCPUs (Intel Xeon), summing to 16 min."]}}